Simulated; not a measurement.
{"formula": "Zn2SeS", "space_group": "P3m1", "property": "point defect", "of": {"defect": "Mn on Zn's site", "site": ["Zn", "1b", "1/3", "2/3", 0.4775]}, "method": {"name": "r²SCAN supercell at one k-point, searched from several starting structures in PBEsol, corrected for its size, and set against HSE06's band edges", "program": "VASP 6.6.1, with our DFT code for the band edges and the permittivity, and pydefect 0.10.1 for the correction", "known_error": "Twenty-nine levels of Ti to Cu, nearly all in tetrahedral semiconductors, were 0.2 eV from measured ones on average, but both in gaps of over 3.5 eV were 0.8 too high; formation energies were 0.5 eV off for Schottky and Frenkel pairs, nearly all in halides, and a like calculation of neutral oxygen vacancies was 0.8 eV off."}, "notes": ["Where Mn has a partly filled d or f shell, its levels are less sure, since r²SCAN misplaces such a shell.", "The remaining notes are on the crystal's structure and ground state.", "The gap in r²SCAN is typically 20 to 30% too narrow, by our tests."], "caution": "Some of these results are doubtful; see the notes after them.", "values": {"host_band_gap_eV": 2.66, "stable_charges": [0], "transition_levels": [], "formation_energy_with_fermi_level_at_valence_band_top_eV": {"+1": 0.38, "0": 0.24, "-1": 3.65}, "formation_energy_with_fermi_level_in_mid_gap_eV": 0.24, "growth_for_these_energies": {"favours_the_defect": "most", "chemical_potentials_from_elements_at_0_K_eV": {"Mn": -0.31, "Zn": -0.03}, "in_equilibrium_with": ["the phases into which the crystal would decompose, in its place", "solid ZnSe from the Materials Project", "solid MnS from the Materials Project"]}, "unpaired_electrons": {"0": 5}}, "structure": {"cell": {"a": 3.903, "c": 6.411}, "sites": [["Zn", "1a", 0, 0, 0], ["Zn", "1b", "1/3", "2/3", 0.4775], ["Se", "1a", 0, 0, 0.6166], ["S", "1b", "1/3", "2/3", 0.1136]], "relaxed_in": "r²SCAN", "starting_structure": "a calculated one from the Open Quantum Materials Database"}, "ground_state": {"method": "r²SCAN", "program": "our DFT code", "energy_above_hull_meV_per_atom": 16, "magnetic_order": "none"}, "notes_on_the_results": {"notes": ["Charges from +3 to −1 were calculated, in a supercell of 48 atoms whose images lie 10.1 Å apart. There, at one mean-value k-point, away from Γ, VASP relaxed 27 defect structures with PBEsol, and then, with r²SCAN, the best at each charge that the defect held. A relaxation stops, often at its first step in the second functional, once it is predicted to gain under 4 meV more in the first or 8 meV in the second, and that gain is counted. One that runs out of steps may have up to 50 meV left. The size correction (after Kumagai and Oba) uses a static permittivity of 8.7 to 9.2 by axis. Of two sites it is on the one that is lowest at a charge of +3, by 0.48 eV in PBEsol. Its other charges were started only there, and on another site its levels may differ.", "Aligned by the mean electrostatic potential, HSE06's valence-band top lies 0.36 eV below r²SCAN's, and its conduction-band bottom 0.21 eV above r²SCAN's, whose gap is 2.08 eV with the supercell's settings. Unless it is said below, a deep level stays put while those edges move, so its depth changes by that edge's shift.", "The defect is neutral at every Fermi level, with no level in the gap. No positive state was found to be stable in the gap (though the crossing (+1/0) lies only 0.14 eV inside the valence band).", "At a charge of 0, with five unpaired electrons and 96% of the atoms' spin on one Mn, it has 1 S at 2.38 Å and 3 Se at 2.51 Å, where Zn had 1 S at 2.33 Å and 3 Se at 2.42 Å.", "These energies put the crystal 16 meV per atom above its competing phases of other formulas, which is within the functional's error, so it is taken as level with them, which narrows the chemical potentials' range or fixes them.", "These numbers aren't settled, and are only for information. With the Fermi level at the valence-band top, the formation energy came out at 1.10 eV at a charge of +2.", "With the Fermi level at the valence-band top, the formation energy is 2.21 eV at a charge of +3. By these runs that charge is never stable, and in a larger cell the defect may not keep it.", "Elemental Mn is taken as antiferromagnetic, body-centred cubic δ-Mn. That came out below α-Mn, the real form at room temperature, in the collinear magnetic orders that we calculated.", "At a charge of +1, where it isn't stable, the last carriers may be the band's own, which only so small a cell holds near the defect. Only the nearest neighbours are listed, so longer bonds may be left out. HSE06 often makes so wide a gap too narrow, by a few tenths of an eV or, in the widest, by over 2 eV, so levels may lie further from one edge or both than is given, and one just inside the true gap may be missed. The edges' error also passes into the formation energies of charged states, and of those with a shallow or localised carrier.", "The remaining notes are on the crystal's structure and ground state.", "Another structure of this formula, one from the Materials Project in space group P-4m2, lies 6 meV per atom below the crystal."]}, "run_times": {"this_property": ["Our DFT code, r²SCAN single point (4 atoms, 144 k-points): 4 s on 4 vCPUs (AMD EPYC).", "Our DFT code, HSE06 single point (4 atoms, 144 k-points): 11 s on 16 vCPUs (AMD EPYC).", "Our DFT code, r²SCAN single point with band energies (4 atoms, 288 k-points, bands at 4 k-points): 7 s on 4 vCPUs (AMD EPYC).", "Our DFT code, r²SCAN DFPT Γ-point phonons, permittivity and Born charges with their ground state (4 atoms, 240 k-points, further k-points of its own for the field's response): 36 s on 4 vCPUs (AMD EPYC).", "pydefect, finite-size charge corrections, 26 runs: 2 to 3 s each on 4 vCPUs, summing to 64 s.", "Its runs, timed or not, include those on the perfect crystal, and any on an element, but not those behind its hull of competing phases."]}}